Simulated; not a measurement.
{"property": "capture of carriers at a defect's level", "host": "monoclinic ZrO₂", "formula": "ZrO2", "space_group": "P2_1/c", "defect": "an interstitial Zr", "symbol": "Zr_i", "level": "(+1/0)", "series": ["Capture at the levels of Zr_i in monoclinic ZrO₂", "Capture at the (+1/0) level of Zr_i in monoclinic ZrO₂, alone and with a neighbouring defect", "Capture at the (+1/0) level of interstitials in monoclinic ZrO₂", "Capture at the (+1/0) level of interstitial Zr, in several hosts"], "method": "Every value is calculated by DFT, and not measured, in our plane-wave PAW DFT code. Each is under its method's name: the screened hybrid HSE06; DD-r²SCAN, which is r²SCAN with a share of 1/ε∞ = 0.206 of unscreened exact exchange; the middle-range hybrid HISS; or plain r²SCAN, whose gap is too narrow. The cell has 144 sites, on r²SCAN's lattice, with one mean-value k-point and smooth cutoffs centred on 510 eV (HSE06 and HISS) and 540 eV (DD-r²SCAN and r²SCAN). Each charge's start came from a search of many sites, shapes and spins in r²SCAN and HSE06. HSE06 relaxed those starts. To find two states that a downhill path joins, one charge's structure is then given the other charge and relaxed. Each method relaxed both states at those spins, and followed each along the line through the minima, with closed shells kept unpolarised. Lower electronic states were searched for at both minima's structures, and not at the other points. The points take a looser SCF tolerance than the default, which moved a test's energy by under 0.2 meV. Where the carrier leaves its orbital on the defect, the difference of the two curves is extended as a straight line. Levels have Kumagai and Oba's correction (Phys. Rev. B 89, 195205), and count from that method's own band edges. The ions beyond the cell are added, as a second vibration that a point charge displaces, to the relaxation energies, Huang–Rhys factors, light, barriers and cross-sections. Cross-sections follow Alkauskas, Yan and Van de Walle (Phys. Rev. B 90, 075202), on each method's anharmonic curves. All take HSE06's electron–phonon coupling with the bands within 26 meV of the edge, uncorrected for the cell's charge, and a point charge's Sommerfeld factor at HSE06's harmonic mean mass. That analysis is by our own code. There is no spin–orbit coupling, dispersion term, vibrational entropy or narrowing of the gap by vibrations.", "lab_check": {"result": "This kind missed most of the marks that were set before it was compared with measurements. Only its levels passed. The figures are HSE06's, mostly for Si, Ge and GaN, and no gate oxide or silicon nitride was checked.", "levels": "Passed in HSE06 and DD-r²SCAN, and missed in the other two. 55 of 57 were found, and missed by 0.13 eV on average (10% of the gap), and by up to 0.67. DD-r²SCAN's missed by 0.13, HISS's by 0.18 and r²SCAN's by 0.28. Differences within a host missed by 0.14 eV, which is 90% of their mean size, though those over 0.2 eV had the right sign in 93% of pairs. The only three in oxides (Ga₂O₃ and ZnO) were all about 0.4 eV too shallow (34 to 71% of their depth). HSE06's gaps of GaN and AlN are 8% too narrow, and the other hybrids' 5 to 16% too wide. Oxides' gaps may be further off.", "relaxation_energies": "Missed. 20 were too large by 0.17 eV on average (53% of the measured mean), as an offset and not a factor, and the other hybrids' were larger still. In GaN about 0.07 eV of that comes from how the measured ones are defined. Changes within a host were good to 28%, and those over 0.1 eV had the right sign in 96% of pairs. Ten phonon energies were 37% too low, largely as they leave out the ions beyond the cell.", "light": "Missed. All 16 energies were too low, by 0.45 eV on average (17%; DD-r²SCAN's missed by 12% and HISS's by 11%) and by up to 1.3 in ZnO, though changes over 0.2 eV within a host all had the right sign. Ten widths in GaN were within 11% on average, but their order was unreliable.", "cross_sections": "Missed badly. 30 of 44 got a value. The 16 that release under three times their relaxation energy were off by a median factor of 10, and by up to 10⁵. The other 14 were off by a median factor of about 6,000, and by up to 10¹⁰ or more, nearly all too low, as were all 7 at attractive centres.", "barriers": "Missed. The cross-sections' own had a value for only 11, which missed by 0.02 eV on average, or as much as their size. Of the 16 classical barriers on the curves, 8 were under 0.1 eV, and the rest were 0.12 to 2.3 eV. So a high barrier or a small cross-section here doesn't show that the real capture is slow."}, "known_error": "A random sample, of 69 levels of 25 defects, was repeated in HSE06 in a cell about twice as large, at one k-point. In gaps over 2 eV the levels moved by 0.3% of the gap on average, the relaxation energies by 1.5% of their mean and the barriers by 5% of theirs. In narrower gaps those were 1.3%, 7% and 27%, the last mostly in a few cases. Cross-sections typically moved under twofold, but at worst by over 10⁵ (in Ge). By the later, fuller set of those repeats, about one in nine distances between the minima, and one in seven Huang–Rhys factors, moved by 10% or more. Searching 26 crossings in all coordinates changed their barriers by about 20% of their mean, and lowered 5 by over 0.1 eV. In a small cell, VASP's HSE06 repeated 172 sums of the two relaxation energies to 0.3% of their mean in the wider gaps, and to 0.5% in the narrower. In one more it ended in another electronic state, and was 55% higher. A barrier that rests on an extended curve is rough. Searching 47 defects again, with three times the random moves, found a state that was over 0.1 eV lower at 5 of their 154 stable charges (3%), all in oxides.", "definitions": "Q is the mass-weighted distance along the straight line from the higher charge's minimum (x = 0) to the lower's (x = 1). A charge's relaxation energy is its energy at the other's structure above its own minimum. Its phonon energy is from the cell's curvature along Q about that minimum, and its Huang–Rhys factor counts the phonons in its relaxation. A barrier on the curves is the least classical energy at which the two states meet, with the carrier at its band's edge. Tunnelling or a crossing off the line can make a real activation energy far lower, and a repulsive centre's field adds to it. Marcus's is (released − λ)²/4λ, for the mean relaxation energy λ, where the two are within twofold. A capture is inverted if it releases more than the final charge's relaxation energy. Light's energies are vertical ones, between the level and that band's edge. They're given where they lie in the gap and both charges keep the carrier on the defect, and don't show that it glows. A width is at half height, for a Gaussian. It takes one vibration along the line for all those in the cell, and so is narrower than they would give wherever soft and stiff ones both take part. A cross-section is for direct capture by many phonons alone, into one final structure, and is the coefficient over √(3kT/m), with the density-of-states mass. It leaves out capture through excited or hydrogen-like states, other vibrations, Auger capture and light, so a real one can be far larger. The carrier is taken to be in its band, though many oxides trap holes by themselves. A host's atom between the sites, with an empty site beside it, has sometimes just swung aside by about 1 Å, with its bonds whole. A small v is a vacancy.", "notes_with_values_in_HSE06_unless_they_name_another_method": ["In this host HSE06 traps a hole with no defect, about 0.18 eV from its band's edge. So a defect binds one only by as much as its level is deeper than that."], "band_gap_eV": {"HSE06": 5.29, "DD-r²SCAN": 6.01, "HISS": 6.14, "r²SCAN": 4.15}, "level_above_valence_band_eV": {"HSE06": 4.55, "DD-r²SCAN": 5.07, "HISS": 5.39, "r²SCAN": 3.69}, "distance_between_the_minima_u½Å": {"HSE06": 1.83, "DD-r²SCAN": 1.94, "HISS": 1.96, "r²SCAN": 1.69}, "longest_move_of_an_atom_Å": {"HSE06": 0.14, "DD-r²SCAN": 0.15, "HISS": 0.15, "r²SCAN": 0.13}, "part_of_each_relaxation_energy_from_ions_beyond_the_cell_eV": 0.27, "states": [{"charge": 1, "net_spin_μB": 1, "structure_in_HSE06": "One Zr lies between the sites, with 7 O at 2.13 to 2.45 Å and 2 Zr at 2.57 to 2.76 Å.", "relaxation_energy_eV": {"HSE06": 0.62, "DD-r²SCAN": 0.66, "HISS": 0.68, "r²SCAN": 0.57}, "phonon_energy_meV": {"HSE06": 30, "DD-r²SCAN": 30, "HISS": 30, "r²SCAN": 30}, "Huang_Rhys_factor": {"HSE06": 15.0, "DD-r²SCAN": 16.0, "HISS": 17.0, "r²SCAN": 13.0}}, {"charge": 0, "net_spin_μB": 0, "structure_in_HSE06": "One Zr lies between the sites, with 7 O at 2.14 to 2.41 Å and 3 Zr at 2.60 to 2.85 Å.", "relaxation_energy_eV": {"HSE06": 0.58, "DD-r²SCAN": 0.6, "HISS": 0.62, "r²SCAN": 0.52}, "phonon_energy_meV": {"HSE06": 29, "DD-r²SCAN": 28, "HISS": 28, "r²SCAN": 28}, "Huang_Rhys_factor": {"HSE06": 14.0, "DD-r²SCAN": 15.0, "HISS": 15.0, "r²SCAN": 12.0}}], "electron_capture": {"reaction": "Zr_i(+1) + e⁻ → Zr_i(0)", "centre": "attractive", "energy_released_eV": {"HSE06": 0.74, "DD-r²SCAN": 0.95, "HISS": 0.75, "r²SCAN": 0.46}, "barrier_on_the_curves_eV": {"HSE06": 0.01, "DD-r²SCAN": 0.06, "HISS": 0.01, "r²SCAN": 0.0}, "Marcus's_barrier_eV": {"HSE06": 0.01, "DD-r²SCAN": 0.04, "HISS": 0.0, "r²SCAN": 0.0}, "emitted_light_eV": {"HSE06": 0.16, "DD-r²SCAN": 0.34, "HISS": 0.13}, "absorbed_light_that_frees_the_carrier_eV": {"HSE06": 1.36, "DD-r²SCAN": 1.6, "HISS": 1.43, "r²SCAN": 1.03}, "doubts_on_the_cross_section": "A value over 1.4e-14 cm² passes what s-wave scattering allows at 300 K, so it only shows that the capture is very fast.", "direct_multiphonon_cross_section_at_300_K_cm²": {"HSE06": 3.3e-13, "DD-r²SCAN": 1.4e-13, "HISS": 4e-13, "r²SCAN": 3.6e-13}, "its_range_among_the_hybrids_in_decades": 0.5, "in_HSE06": {"coupling_eV_per_u½Å": 0.05, "coupling_taken_at": "Zr_i(0)", "Sommerfeld_factor_at_300_K": 9.7, "coefficient_at_300_K_cm³_per_s": 2.2e-06, "cross_section_cm²": {"150 K": 6.2e-13, "450 K": 2.2e-13}, "its_activation_energy_near_300_K_eV": -0.02}}, "hole_capture": {"reaction": "Zr_i(0) + h⁺ → Zr_i(+1)", "centre": "neutral", "energy_released_eV": {"HSE06": 4.55, "DD-r²SCAN": 5.07, "HISS": 5.39, "r²SCAN": 3.69}, "barrier_rests_on_an_extended_curve_in": "HSE06, DD-r²SCAN, HISS and r²SCAN", "barrier_on_the_curves_eV": {"HSE06": "over 2.5", "DD-r²SCAN": "over 2.5", "HISS": "over 2.5", "r²SCAN": "over 2.5"}, "Marcus's_barrier_eV": {"HSE06": "over 2.5", "DD-r²SCAN": "over 2.5", "HISS": "over 2.5", "r²SCAN": "over 2.5"}, "emitted_light_eV": {"HSE06": 3.93, "DD-r²SCAN": 4.41, "HISS": 4.71, "r²SCAN": 3.12}, "its_width_at_0_K_eV": {"HSE06": 0.44, "DD-r²SCAN": 0.44, "HISS": 0.45, "r²SCAN": 0.43}, "absorbed_light_that_frees_the_carrier_eV": {"HSE06": 5.13, "DD-r²SCAN": 5.67, "HISS": 6.01}, "doubts_on_the_cross_section": "In HSE06 the capture releases over three times its relaxation energy, where one vibration gives far too little, and other routes usually take over.", "direct_multiphonon_cross_section_at_300_K_cm²": {"HSE06": "under 1e-24", "DD-r²SCAN": "under 1e-24", "HISS": "under 1e-24", "r²SCAN": "under 1e-24"}, "in_HSE06": {"coupling_eV_per_u½Å": 0.006, "coupling_taken_at": "Zr_i(+1)", "Sommerfeld_factor_at_300_K": 1.0}}, "agreement_between_methods": {"the_level_lies": {"in the gap's upper half": "HSE06, DD-r²SCAN, HISS and r²SCAN"}, "the_lower_barrier_on_the_curves_is": {"the electron's": "HSE06, DD-r²SCAN, HISS and r²SCAN"}, "the_electron's_capture_is": {"inverted": "HSE06, DD-r²SCAN and HISS", "not inverted": "r²SCAN"}, "the_hole's_capture_is": {"inverted": "HSE06, DD-r²SCAN, HISS and r²SCAN"}, "range_of_λ_among_the_hybrids_as_percent_of_its_mean": 7}, "atoms_in_HSE06": {"orbital_that_takes_the_carrier": "By Löwdin's projections at x = 0.5 and one k-point, which can make like atoms differ, it has 33% on Zr1 (mostly d), 22% on Zr3 (mostly d), 7% on Zr2 (mostly d), 6% on Zr5 (mostly d) and 6% on Zr4 (mostly d), and 2% on the half of the atoms that is furthest from the defect.", "bonds_and_near_distances_that_change_most_Å_from_+1_to_0": ["Zr6–O6 2.718 → 2.597", "O5–Zr1 2.269 → 2.372", "O4–Zr1 2.191 → 2.281", "O2–Zr1 2.154 → 2.226", "O3–Zr5 2.407 → 2.354", "Zr3–O2 2.241 → 2.191"], "columns": "atom | place at x = 0, in Å from the defect's middle | move to x = 1, in Å | moments at x = 0 and 1, in μB | Bader charges likewise", "nearest_atoms": ["Zr1 | 0.00 0.00 0.00 | -0.10 -0.02 -0.10 | 0.34 0.00 | 1.77 1.54", "O1 | 0.72 1.28 -1.54 | 0.02 0.00 -0.02 | 0.01 0.00 | -1.37 -1.37", "O2 | 1.20 -1.71 -0.53 | 0.04 -0.02 -0.07 | 0.03 0.00 | -1.38 -1.39", "O3 | -1.70 -1.21 0.60 | -0.05 -0.01 0.00 | 0.01 0.00 | -1.40 -1.40", "O4 | 0.21 1.86 1.14 | 0.02 0.01 0.00 | 0.01 0.00 | -1.36 -1.36", "O5 | 0.61 -0.67 2.08 | -0.04 -0.02 0.01 | 0.01 0.00 | -1.38 -1.38", "O6 | -1.08 -0.98 -1.86 | -0.04 -0.06 -0.06 | 0.00 0.00 | -1.41 -1.42", "O7 | -2.03 1.34 0.29 | 0.00 0.02 0.03 | 0.01 0.00 | -1.40 -1.41", "Zr2 | -1.24 0.41 2.22 | 0.00 0.01 -0.02 | 0.06 0.00 | 2.35 2.34", "Zr3 | 2.46 -0.01 -1.25 | -0.02 -0.01 0.04 | 0.31 0.00 | 2.41 2.37", "Zr4 | -0.62 -2.82 -0.72 | 0.02 0.01 0.01 | 0.02 0.00 | 2.65 2.57", "Zr5 | -2.90 -0.04 -1.13 | 0.02 -0.02 0.01 | 0.03 0.00 | 2.69 2.60", "Zr6 | -2.45 -2.25 -3.83 | 0.02 0.01 0.03 | 0.00 0.00 | 2.73 2.73"]}, "curves_in_HSE06": {"columns": "x | Q in u½Å | the cell's energy in eV above its own minimum, of Zr_i(+1) | of Zr_i(0). Brackets mark a point that the curve leaves out, as one charge's electrons are changing their state there or before it, and a dash one that wasn't obtained.", "points": ["-2.62 | -4.79 | 2.538 | –", "-1.92 | -3.52 | 1.401 | (2.202)", "-1.27 | -2.32 | 0.605 | (1.428)", "-0.62 | -1.14 | 0.143 | 0.777", "0.00 | 0.00 | 0.000 | 0.310", "0.25 | 0.46 | 0.022 | 0.177", "0.50 | 0.92 | 0.089 | 0.080", "0.75 | 1.37 | 0.201 | 0.020", "1.00 | 1.83 | 0.355 | 0.000", "1.66 | 3.03 | 0.965 | 0.149", "2.31 | 4.23 | (1.819) | 0.613", "2.96 | 5.42 | – | 1.412", "3.63 | 6.64 | – | 2.615"]}, "host_crystal": {"primitive_cell_Å": ["5.1534 0.0000 -0.0098", "0.0000 5.2249 0.0000", "-0.8617 0.0000 5.2606"], "supercell_matrix": [[-1, -2, -1], [1, -2, 1], [-2, 1, 1]], "nearest_image_Å": 12.5, "means_over_directions_in_r²SCAN": {"optical_permittivity": 4.86, "static_permittivity": 20.1, "mean_longitudinal_optical_phonon_meV": 87}, "masses_of_one_band_and_valley_in_HSE06": {"electron": {"density_of_states": 3.1, "harmonic_mean": 1.4}, "hole": {"density_of_states": 3.3, "harmonic_mean": 2.6}}}, "run_times": ["HSE06 relaxation and search for lower electronic states in our DFT code, 3 runs (145 atoms): 33 to 45 s each on one H100.", "HSE06 in our DFT code: both charges' relaxations, the points of both curves, and the searches for lower electronic states (145 atoms): 207 s on one H100.", "HSE06 relaxation of the perfect supercell, and band edges in the primitive cell, in our DFT code (144 atoms): 16 s on one H200.", "HSE06 electron–phonon couplings with the band edges in our DFT code (145 atoms): 130 s on one H100.", "DD-r²SCAN in our DFT code: both charges' relaxations, the points of both curves, and the searches for lower electronic states (145 atoms): 294 s on one H100.", "DD-r²SCAN relaxation of the perfect supercell, and band edges in the primitive cell, in our DFT code (144 atoms): 24 s on one H200.", "HISS in our DFT code: both charges' relaxations, the points of both curves, and the searches for lower electronic states (145 atoms): 279 s on one H100.", "HISS relaxation of the perfect supercell, and band edges in the primitive cell, in our DFT code (144 atoms): 33 s on one H200.", "r²SCAN in our DFT code: both charges' relaxations, the points of both curves, and the searches for lower electronic states (145 atoms): 1,191 s on 32 vCPUs (AMD EPYC 9755).", "r²SCAN relaxation of the perfect supercell, and band edges in the primitive cell, in our DFT code (144 atoms): 12 s on 32 vCPUs (AMD EPYC)."]}